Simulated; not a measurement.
{"formula": "Fr2PuO4", "space_group": "I4/mmm", "property": "electric field gradients and quadrupole couplings", "method": {"name": "r²SCAN+U (U = 1 eV on Pu)", "program": "dft", "known_error": "In our tests on 74 crystals, none a known magnet or with a U, 83 quadrupole couplings lay typically 10% from the measured ones, but small ones can be far off, and in four salts with nearly degenerate d orbitals Fe's Mössbauer splittings were mostly 1.6 to 3 times too large."}, "notes": ["The gradients are for atoms at rest. Vzz is the tensor's principal value of largest size. A coupling is the size of eQVzz/h, for the isotope's tabulated quadrupole moment Q (Stone, IAEA, INDC(NDS)-0833, 2021). A site's number counts its element's sites in the structure's order.", "Spin–orbit coupling is left out, which can move the gradients at and beside Pu. In our tests it moved some heavy elements' by next to nothing, and Bi's in Bi₂Se₃ by over half.", "We haven't compared a gradient at Fr with measurement, so the known error doesn't cover it.", "The gradients are those of the magnetic state, whose order, uneven filling of the orbitals or slight distortion can give a site a gradient or an asymmetry that the structure's symmetry forbids. Where it makes a site's atoms differ, the largest is given. An NQR line leaves out the hyperfine field of that order, which would split it.", "The remaining notes are on the crystal's structure and ground state.", "Nearly all the compounds of Fr from which the hull is built are copies of like elements' compounds, so a missing competing phase is likelier than usual.", "r²SCAN+U can choose the wrong magnetic order, or give one to a crystal that really has none."], "caution": "The crystal's structure or ground state is in some doubt; see the notes after the results.", "structure": {"cell": {"a": 4.428, "c": 15.357}, "sites": [["Fr", "4e", 0, 0, 0.3484], ["Pu", "2a", 0, 0, 0], ["O", "4c", 0, 0.5, 0], ["O", "4e", 0, 0, 0.1215]], "relaxed_in": "r²SCAN+U (U = 1 eV on Pu)", "starting_structure": "a guess, made by putting other elements into another crystal's structure, with its cell estimated from like compounds, by learned potentials and a fit to DFT's volumes"}, "values": {"sites": {"Fr": {"Vzz_1e21_V_per_m2": 4.75, "asymmetry": 0.01}, "Pu": {"Vzz_1e21_V_per_m2": null}, "O1": {"Vzz_1e21_V_per_m2": -5.42, "asymmetry": 0.74, "Vzz_axis": "at 84° to its shortest bond (to Pu)", "isotope": "17O", "quadrupole_coupling_size_MHz": 3.36, "highest_NQR_line_MHz": 0.927}, "O2": {"Vzz_1e21_V_per_m2": 5.01, "asymmetry": 0.03, "Vzz_axis": "along c (towards a neighbouring Pu)", "isotope": "17O", "quadrupole_coupling_size_MHz": 3.1, "highest_NQR_line_MHz": 0.931}}}, "ground_state": {"method": "r²SCAN+U", "program": "dft", "energy_above_hull_meV_per_atom": 0, "magnetic_order": "antiferromagnetic"}, "notes_on_the_results": {"notes": ["In 10²¹ V/m², Vzz comes out as +69.7 (asymmetry 0.04) at Pu. That isn't given as a value, since the f shell may be partly filled, and this calculation can't be relied on for which of its orbitals are filled.", "By Löwdin's projections, O1's p orbital along the axis of Vzz holds 1.74 electrons, and the two across it 1.57 each on average; O2's p orbital along the axis of Vzz holds 1.50 electrons, and the two across it 1.62 each on average. These counts move charge from anions to cations, so they compare only between sites with like neighbours, and to about 0.03 electron. In our tests an imbalance of under 0.2 electron followed the gradient poorly.", "The remaining notes are on the crystal's structure and ground state.", "The ground state's moments on plutonium are the spins alone, without the orbital moments that spin–orbit coupling brings. The real moments on plutonium, and their order, may be quite different, or they may vanish.", "An order of the f orbitals strains the crystal by up to 0.3% and shifts atoms by up to 0.03 Å, which is averaged out in the structure that is given.", "The electrons with a U may settle in several states, and this is the lowest that a search found in this cell."]}, "run_times": {"this_property": ["r²SCAN+U single point with electric field gradients (14 atoms, 120 k-points, spin-polarised): 48 s on 16 vCPUs (Intel Xeon).", "r²SCAN+U single point (14 atoms, 120 k-points, spin-polarised): 51 s on 16 vCPUs (Intel Xeon).", "Together these used 26 vCPU-minutes."]}}